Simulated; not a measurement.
{"formula": "Y2Pd3AuGe4", "space_group": "P-4m2", "property": "optical response and colour of a metal", "method": {"name": "r²SCAN", "program": "dft", "known_error": "In our tests on 21 metals, its reflectance near 633 nm missed the measured one by 4 percentage points in the median, but by 19 to 28 in copper, TiN and AuAl₂, and in an earlier test by 38 in VN."}, "notes": ["The spectrum is that of independent particles, without local fields or spin–orbit coupling. The free electrons' damping isn't calculated, but taken as 0.1 eV. The transitions between bands are smeared by 0.1 eV, and their lifetimes, which would smooth peaks and dips, are left out.", "A reflectance is a flat surface's at normal incidence, and the colour is that of its mirror reflection in daylight. They and ε are means over polarisations. The film is free-standing and has that mean ε, and the sunlight is AM1.5G. The sphere is far smaller than the wavelength, and a value for a range is a mean over photon energy.", "The lowest plasmon is taken as the first energy at which ε₁ rises through zero with an ε₂ under 2, or under 5 if that zero is sharp. The strongest peak of energy loss can lie far higher. Over 8 eV ε₁ often grazes zero, so the plasmon can be many eV wide, and another zero could have counted. Its energy hasn't been tested against measurement."], "structure": {"cell": {"a": 4.249, "c": 10.333}, "sites": [["Y", "2g", 0, 0.5, 0.2492], ["Pd", "1a", 0, 0, 0], ["Pd", "2g", 0, 0.5, 0.6273], ["Au", "1b", 0.5, 0.5, 0], ["Ge", "1c", 0.5, 0.5, 0.5], ["Ge", "1d", 0, 0, 0.5], ["Ge", "2g", 0, 0.5, 0.8597]], "relaxed_in": "r²SCAN", "starting_structure": "a calculated one from the Alexandria database"}, "values": {"unscreened_plasma_energy_of_free_electrons_eV": 5.21, "least_unscreened_plasma_energy_over_polarisations_eV": 4.74, "polarisation_of_plasmon_and_onset": "across c", "lowest_plasmon_eV": 14.82, "interband_onset_eV": null, "reflectance_percent": {"450 nm": 42, "550 nm": 46, "633 nm": 57, "650 nm": 58}, "permittivity_at_633_nm": {"ε1": -5.2, "ε2": 13}, "interband_ε2": {"0.5 eV": 45, "0.75 eV": 30, "1 eV": 24, "1.25 eV": 23, "1.5 eV": 20, "2 eV": 12, "3 eV": 10, "5 eV": 7.4}, "plasmonic_quality_−ε1/ε2_at_633_nm": 0.41, "colour_CIELAB": {"L*": 75, "a*": 7, "b*": 6, "C*": 9}, "sunlight_absorbed_by_an_opaque_piece_percent": 40, "daylight_through_a_10_nm_film_percent": 38, "width_of_hyperbolic_range_eV": 0.0, "absorption_of_a_small_sphere_in_water_um2_per_um3": {"400 to 700 nm": 22, "700 to 1350 nm": 6.0}, "mean_interband_ε2_from_800_to_2500_nm": 27}, "ground_state": {"method": "r²SCAN", "program": "dft", "energy_above_hull_meV_per_atom": 45, "magnetic_order": "none"}, "notes_on_the_results": {"notes": ["The free electrons' plasma energy is 5.21 eV (5.4 across c and 4.7 along c). The plasmon is given for light polarised across c, where the crystal conducts best. That polarisation's ε₁ first rises through zero at 3.71 eV, but with an ε₂ of 8.0 that is too damped to count as a plasmon. The lowest zero that is sharp, or has little loss, is the plasmon at 14.82 eV.", "For light polarised across c, the ε₂ of the transitions between bands is already over 1 at 0.3 eV, the lowest energy that is looked at, so no onset is given. A clear window, in which it stays under 1 just above the plasmon, is looked for only where the plasmon lies under 5 eV.", "At 633 nm, depending on the polarisation, it reflects 55% across c and 61% along c, a contrast of 6 points.", "The absorption of a small sphere of it in water has no strong, clear peak between 0.5 and 5 eV, but rises to 58 μm² per μm³ by 5 eV. The sphere's plasmon needs ε₁ near −3.5 and a small ε₂.", "From 4.61 eV to 6.28 eV, ε₁ is negative for one polarisation and positive for another, and that is the widest of several such stretches. But to count as hyperbolic it has to be larger in size than ε₂ in both, and no such range is 0.05 eV wide. Within that stretch it comes nearest at 5.52 eV, where ε is 1.4 + 7.2i across c and −1.3 + 6.9i along c."]}, "run_times": {"this_property": ["r²SCAN single point with independent-particle optics (10 atoms, 294 k-points, 147-point k-mesh for the optics, 158 bands, k·p interpolation between the k-points): 89 s on 4 vCPUs (AMD EPYC)."]}}